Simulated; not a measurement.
{"material": "amorphous SiO₂/largely crystalline HfO₂ with an oxide layer of 50% Ge and 50% Pm", "family": "dipole layers between amorphous silica and largely crystalline hafnia", "design": {"dopant": "Pm", "codopant": "Ge", "share": 50}, "added_cations_1e14_per_cm2": {"Ge": 3.63, "Pm": 3.63}, "method": "Learned potentials made this structure. NEP89 quenched the two films, and PET-MAD relaxed them, and then, with every mass set to 25 u, melted the middle of the stack at 5000 K, held it at 3200 K for 4.5 ps, cooled it to 1400 K in 9 ps and then to 100 K, and relaxed it. r²SCAN in our DFT code at 500 eV (PAW, Γ point, dipole correction) then relaxed it for up to 12 steps, towards 0.12 eV/Å. Atoms tagged 0 stayed where the potentials put them, and those tagged 2 moved as one body. The undoped stacks' and crystalline oxides' values were calculated beforehand in our DFT code, with the same PAW files. A threshold shift is the vacuum step of a blank, which is the same stack with a layer of HfO₂, less this stack's. The learned potential is poor for open 4f shells, so it melted La in place of Pm, and only the DFT relaxation tells the two apart. There Pm is trivalent, with its 4f electrons held in the core, so their levels are left out of the gap.", "check_against_measurements": "This method missed its check: for six elements, differences between mean shifts were 0.32 V off, where 0.25 was allowed and predicting no change gives 0.44. That supports a large change's direction, and not its size. The other quantities are unchecked. No measured shift was compared for Ge. No measured shift was compared for Pm.", "limits": "There is no silicon channel, gate metal or fixed charge, and the layer was put at the interface by hand. The potentials have no explicit long-range electrostatics. PET-MAD's energies favour large dipoles more than r²SCAN's do, so it probably exaggerates differences between layers. The slab's free faces can set its gap. The melt's height is fixed by an assumed volume for each oxide, which the added thickness mostly repeats.", "note": "This is one small glass. Its step scatters from glass to glass by 0.6 to 1.2 V, depending on the layer, so only the mean of many is a prediction. A state's shares are as our DFT code divides it among the atoms, and another division would give other shares.", "caution": "Some of these results are doubtful; see the notes after them.", "zero_of_the_shifts": "The blank only adds HfO₂ to HfO₂, which should shift nothing, yet its vacuum step lies 0.26 ± 0.05 V from that of the stack with no layer, for an unknown cause. So the zero of these shifts is unsure by about that much, and those from the blank were mostly more negative than the measured ones. This layer's mean shift is negative from the blank and positive from the stack with no layer, so the calculation doesn't show which way it moves a threshold.", "threshold_shift_of_all_cells_V": {"mean": -0.233, "standard_error": 0.072, "cells": 126, "mean_from_the_stack_with_no_layer": 0.036}, "r2SCAN": {"vacuum_step_hafnia_less_silica_eV": -1.292, "slab_gap_eV": 3.811, "highest_filled_state_shares": {"O": 0.95, "Si": 0.0, "Hf": 0.05, "Pm": 0.0, "Ge": 0.0}, "lowest_empty_state_shares": {"O": 0.54, "Si": 0.02, "Hf": 0.17, "Pm": 0.08, "Ge": 0.19}, "threshold_shift_V": -0.498, "largest_force_left_eV_per_angstrom": 0.116, "dopants": {"Ge": {"effective_coordination_number": 4.16, "oxygen_bond_angstrom": 1.78, "share_of_its_oxygens_on_Si": 0.14, "share_of_its_oxygens_on_Hf": 0.5}, "Pm": {"effective_coordination_number": 4.6, "oxygen_bond_angstrom": 2.317, "share_of_its_oxygens_on_Si": 0.38, "share_of_its_oxygens_on_Hf": 0.56}}, "Si_O_Si_bridges": 43, "oxygens_on_one_Si": 10, "O_O_bonds": 0}, "structure_from_the_learned_potentials": {"cell_angstrom": [10.5, 10.5, 29.0], "elements": "O O Si O Si O Si O O O O Si O Si O O Si O O O O O O Si O O O O Si O O O Si Si Si O O Si O O Si O Si O O Si Si O O Si O Si Si O Si Si O O O O O O O O O O O Si O O Si Si Hf O O Hf O Hf Hf O O O O O O Hf O Hf O O O O O Hf Hf O Hf Hf O O Hf Hf O O Hf Hf Hf O O Hf O Hf O O O O O O Hf Hf O O O Hf O Hf O O O O O O O O O O O O Hf O O O Hf Hf Pm Pm O O Ge O Ge O O O O Ge Ge Pm O O Pm O O O O O", "tags": "1110001100010010101011111100111101111010010011000101000010111001101101012222221122122222112122221221112112112121112222121212112111211111211211211111111111111111111111", "positions_angstrom": [[7.055, 2.824, 10.335], [3.362, 5.868, 9.714], [0.155, 5.104, 11.794], [10.055, 2.446, 8.877], [4.059, 4.326, 5.927], [10.076, 6.903, 7.718], [2.397, 6.764, 10.605], [3.342, 2.567, 14.933], [9.13, 8.247, 5.84], [6.52, 6.773, 7.682], [8.006, 0.011, 5.772], [4.339, 8.884, 10.484], [5.602, 4.932, 5.861], [1.937, 6.441, 5.619], [1.28, 7.452, 9.665], [5.473, 0.71, 6.509], [6.549, 5.482, 13.18], [7.048, 4.171, 7.914], [7.385, 6.668, 12.302], [9.766, 10.467, 7.625], [8.948, 0.404, 10.093], [5.431, 8.061, 9.654], [5.078, 9.848, 11.554], [3.016, 0.816, 9.362], [4.867, 3.85, 9.463], [9.505, 5.826, 10.905], [3.003, 5.303, 5.081], [2.064, 6.485, 7.244], [8.916, 0.313, 11.722], [7.071, 4.032, 12.697], [2.053, 3.668, 9.296], [4.971, 5.733, 13.061], [3.913, 1.186, 6.353], [7.994, 6.404, 10.793], [6.47, 4.024, 9.43], [3.316, 7.89, 11.342], [1.618, 5.896, 11.737], [9.46, 9.825, 6.135], [6.92, 5.383, 10.18], [7.665, 1.368, 7.966], [1.809, 9.397, 5.876], [8.004, 7.678, 9.779], [6.841, 5.403, 6.858], [6.835, 9.361, 7.885], [7.961, 9.628, 12.253], [0.844, 2.736, 9.855], [6.793, 7.977, 8.74], [0.389, 10.054, 5.351], [3.007, 0.001, 5.644], [4.484, 0.874, 11.848], [3.948, 2.685, 5.634], [3.444, 4.436, 8.982], [1.074, 7.456, 8.079], [0.328, 6.162, 5.314], [9.141, 1.09, 8.641], [9.542, 6.713, 6.192], [3.221, 0.64, 12.786], [3.537, 4.511, 7.407], [4.093, 1.483, 10.377], [5.676, 1.8, 12.416], [0.352, 3.58, 11.204], [3.166, 1.264, 7.799], [1.465, 8.93, 7.439], [10.39, 0.099, 12.316], [3.339, 9.719, 9.499], [2.218, 7.992, 5.114], [6.035, 2.654, 15.331], [7.015, 2.595, 11.954], [8.254, 5.712, 6.078], [1.554, 1.262, 9.958], [6.946, 0.243, 7.015], [4.57, 3.158, 15.821], [9.866, 8.751, 23.482], [2.862, 2.253, 21.913], [8.111, 4.657, 23.909], [8.115, 0.843, 22.393], [9.861, 2.256, 21.91], [4.613, 0.843, 22.397], [2.388, 1.531, 16.407], [8.348, 0.826, 20.272], [2.863, 7.501, 21.897], [1.114, 9.895, 23.914], [7.918, 6.164, 20.176], [8.117, 9.9, 23.914], [9.865, 4.974, 22.094], [6.365, 8.752, 23.486], [6.363, 10.228, 22.104], [1.116, 6.089, 22.377], [7.791, 3.324, 19.949], [4.123, 2.556, 17.256], [4.611, 9.899, 23.919], [1.173, 8.968, 19.048], [9.869, 7.502, 21.894], [2.865, 3.507, 23.495], [6.364, 3.51, 23.49], [8.112, 2.214, 23.866], [2.994, 3.168, 19.077], [9.863, 3.508, 23.492], [9.866, 10.228, 22.098], [4.55, 4.794, 15.826], [6.668, 8.081, 19.747], [1.102, 8.487, 16.989], [4.616, 2.212, 23.87], [1.526, 3.19, 17.295], [6.348, 4.677, 19.673], [1.114, 0.842, 22.392], [9.806, 2.867, 19.878], [9.868, 4.67, 18.573], [1.114, 7.453, 23.852], [9.815, 6.687, 19.405], [1.115, 4.651, 23.91], [6.099, 6.012, 16.402], [9.81, 1.606, 18.304], [9.401, 3.087, 16.238], [6.364, 4.975, 22.089], [8.117, 7.459, 23.848], [6.36, 2.254, 21.91], [2.866, 4.972, 22.096], [2.986, 6.796, 19.433], [8.115, 6.092, 22.375], [1.226, 3.322, 19.99], [4.616, 4.656, 23.91], [10.206, 7.202, 17.575], [2.864, 8.75, 23.484], [0.891, 0.619, 20.345], [9.9, 10.192, 19.255], [1.11, 2.208, 23.867], [4.93, 6.266, 20.216], [2.493, 9.959, 16.088], [10.163, 10.043, 17.171], [6.366, 7.504, 21.896], [3.209, 5.023, 18.636], [6.313, 9.875, 19.164], [3.907, 8.665, 19.459], [0.657, 1.258, 15.361], [5.916, 10.272, 15.537], [4.618, 7.458, 23.848], [6.627, 4.747, 17.764], [6.398, 1.438, 19.664], [2.864, 10.226, 22.101], [1.129, 6.354, 20.208], [6.264, 7.453, 17.875], [4.615, 6.09, 22.375], [2.756, 10.238, 19.894], [3.283, 6.206, 14.475], [1.467, 10.148, 13.681], [7.078, 5.825, 14.69], [8.316, 1.731, 12.307], [0.056, 4.138, 17.01], [1.255, 7.675, 14.804], [6.756, 1.221, 16.049], [6.762, 1.55, 17.744], [10.289, 5.328, 13.357], [9.088, 7.649, 14.8], [5.025, 3.194, 19.727], [10.352, 6.504, 14.71], [9.742, 1.304, 16.455], [4.634, 9.149, 17.157], [8.356, 0.72, 15.51], [2.749, 7.438, 17.464], [7.234, 8.703, 14.032], [4.498, 0.758, 20.331], [0.594, 5.357, 15.852], [8.712, 8.524, 19.538], [2.668, 0.961, 18.367], [4.895, 7.472, 15.468]]}, "structure_after_r2SCAN": {"cell_angstrom": [10.5, 10.5, 29.0], "elements": "O O Si O Si O Si O O O O Si O Si O O Si O O O O O O Si O O O O Si O O O Si Si Si O O Si O O Si O Si O O Si Si O O Si O Si Si O Si Si O O O O O O O O O O O Si O O Si Si Hf O O Hf O Hf Hf O O O O O O Hf O Hf O O O O O Hf Hf O Hf Hf O O Hf Hf O O Hf Hf Hf O O Hf O Hf O O O O O O Hf Hf O O O Hf O Hf O O O O O O O O O O O O Hf O O O Hf Hf Pm Pm O O Ge O Ge O O O O Ge Ge Pm O O Pm O O O O O", "tags": "1110001100010010101011111100111101111010010011000101000010111001101101012222221122122222112122221221112112112121112222121212112111211111211211211111111111111111111111", "positions_angstrom": [[7.11, 2.765, 10.273], [3.391, 5.876, 9.687], [0.197, 5.04, 11.728], [10.055, 2.446, 8.877], [4.059, 4.326, 5.927], [10.076, 6.903, 7.718], [2.419, 6.755, 10.589], [3.909, 2.402, 14.663], [9.13, 8.247, 5.84], [6.52, 6.773, 7.682], [8.006, 0.011, 5.772], [4.366, 8.874, 10.466], [5.602, 4.932, 5.861], [1.937, 6.441, 5.619], [1.303, 7.468, 9.661], [5.473, 0.71, 6.509], [6.778, 5.4, 13.078], [7.048, 4.171, 7.914], [7.53, 6.652, 12.23], [9.766, 10.467, 7.625], [8.984, 0.347, 10.067], [5.44, 8.017, 9.653], [5.146, 9.85, 11.476], [3.033, 0.799, 9.356], [4.892, 3.847, 9.475], [9.584, 5.777, 10.795], [3.003, 5.303, 5.081], [2.064, 6.485, 7.244], [9.005, 0.186, 11.698], [7.277, 3.957, 12.583], [2.082, 3.651, 9.292], [5.195, 5.619, 13.06], [3.913, 1.186, 6.353], [8.085, 6.382, 10.709], [6.5, 3.996, 9.432], [3.325, 7.897, 11.335], [1.636, 5.852, 11.673], [9.46, 9.825, 6.135], [6.981, 5.353, 10.165], [7.665, 1.368, 7.966], [1.809, 9.397, 5.876], [8.045, 7.67, 9.723], [6.841, 5.403, 6.858], [6.835, 9.361, 7.885], [8.046, 9.52, 12.242], [0.868, 2.707, 9.83], [6.793, 7.977, 8.74], [0.389, 10.054, 5.351], [3.007, 0.001, 5.644], [4.546, 0.853, 11.82], [3.948, 2.685, 5.634], [3.471, 4.427, 8.986], [1.074, 7.456, 8.079], [0.328, 6.162, 5.314], [9.141, 1.09, 8.641], [9.542, 6.713, 6.192], [3.291, 0.549, 12.759], [3.537, 4.511, 7.407], [4.094, 1.48, 10.372], [5.75, 1.782, 12.354], [0.383, 3.512, 11.184], [3.166, 1.264, 7.799], [1.465, 8.93, 7.439], [10.496, -0.079, 12.234], [3.367, 9.706, 9.477], [2.218, 7.992, 5.114], [6.603, 2.496, 15.091], [7.13, 2.506, 11.889], [8.254, 5.712, 6.078], [1.561, 1.229, 9.921], [6.946, 0.243, 7.015], [5.118, 2.962, 15.57], [10.458, 8.419, 23.186], [3.454, 1.922, 21.617], [8.703, 4.326, 23.613], [8.707, 0.511, 22.098], [10.452, 1.924, 21.614], [5.205, 0.511, 22.101], [2.992, 1.228, 16.028], [8.919, 0.496, 19.989], [3.455, 7.169, 21.601], [1.706, 9.563, 23.618], [8.512, 5.881, 19.892], [8.709, 9.568, 23.619], [10.456, 4.642, 21.798], [6.957, 8.42, 23.19], [6.955, 9.896, 21.808], [1.708, 5.757, 22.081], [8.403, 3.037, 19.718], [4.715, 2.248, 16.971], [5.203, 9.567, 23.623], [1.738, 8.666, 18.773], [10.461, 7.17, 21.598], [3.457, 3.175, 23.199], [6.956, 3.178, 23.194], [8.704, 1.882, 23.57], [3.605, 2.844, 18.762], [10.454, 3.176, 23.196], [10.458, 9.896, 21.802], [5.045, 4.592, 15.717], [7.251, 7.841, 19.476], [1.661, 8.266, 16.738], [5.207, 1.88, 23.574], [2.114, 2.866, 16.974], [6.97, 4.378, 19.42], [1.706, 0.51, 22.096], [10.426, 2.61, 19.6], [10.488, 4.382, 18.288], [1.706, 7.121, 23.556], [10.409, 6.4, 19.113], [1.706, 4.32, 23.614], [6.604, 5.777, 16.244], [10.393, 1.343, 18.042], [9.989, 2.824, 15.946], [6.956, 4.643, 21.793], [8.709, 7.127, 23.552], [6.951, 1.922, 21.614], [3.458, 4.64, 21.8], [3.567, 6.474, 19.124], [8.707, 5.76, 22.079], [1.851, 3.008, 19.698], [5.208, 4.324, 23.615], [10.794, 6.909, 17.289], [3.456, 8.418, 23.189], [1.483, 0.318, 20.051], [10.46, 9.917, 18.991], [1.702, 1.877, 23.571], [5.489, 5.941, 19.928], [3.05, 9.634, 15.785], [10.698, 9.76, 16.923], [6.958, 7.173, 21.6], [3.757, 4.712, 18.323], [6.867, 9.621, 18.831], [4.457, 8.364, 19.144], [1.185, 0.929, 15.111], [6.392, 10.108, 15.401], [5.21, 7.126, 23.552], [7.28, 4.514, 17.522], [6.979, 1.153, 19.382], [3.456, 9.894, 21.805], [1.724, 6.051, 19.911], [6.773, 7.23, 17.658], [5.206, 5.759, 22.079], [3.337, 9.955, 19.589], [3.702, 6.128, 14.636], [1.638, 9.839, 13.453], [7.507, 5.708, 14.518], [8.409, 1.619, 12.259], [0.665, 3.853, 16.707], [1.659, 7.475, 14.574], [7.288, 1.052, 15.824], [7.402, 1.404, 17.507], [10.302, 5.228, 13.277], [9.523, 7.55, 14.781], [5.619, 2.913, 19.434], [10.718, 6.336, 14.595], [10.278, 1.047, 16.209], [5.167, 8.9, 16.928], [8.867, 0.471, 15.305], [3.33, 7.125, 17.1], [7.612, 8.456, 14.035], [5.066, 0.469, 20.034], [1.147, 5.118, 15.556], [9.284, 8.24, 19.249], [3.271, 0.617, 18.014], [5.481, 7.352, 15.298]]}, "notes_on_the_results": {"known_limit": "Where our DFT code holds a lanthanide's 4f shell in the core, it uses pslibrary's PAW files with an added f projector. That projector was set by agreement with VASP, so a repeat in VASP isn't wholly independent. "}, "run_times": ["melt and quench of 2 cells with the learned potential PET-MAD, 64 runs (166 atoms): 2,229 to 7,440 s each on 4 vCPUs (AMD EPYC, Intel Xeon).", "r²SCAN relaxation in our DFT code, 127 runs (166 atoms): 146 to 2,264 s each on 16 vCPUs (AMD EPYC, Intel Xeon).", "HSE06 single point in our DFT code, 4 runs (166 atoms): 524 to 1,050 s each on 16 vCPUs (AMD EPYC, Intel Xeon)."]}